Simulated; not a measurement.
{"formula": "Ba2CaSeO6", "space_group": "Fm-3m", "property": "lattice thermal conductivity", "of": {"temperature_K": 300}, "method": {"name": "the phonons' Boltzmann equation with three-phonon, four-phonon and isotope scattering, and wave-like tunnelling between branches, on forces from r²SCAN", "program": "The DFT code, phono3py 4.13 and FourPhonon 1.3, with our own scripts for the force constants", "known_error": "In our test of r²SCAN near 300 K on 44 crystals that are bonded in three dimensions, it lay typically 13% above single crystals' measured values and 50% above polycrystals', and one in ten was off by a factor of 2."}, "notes": ["The crystal is taken as perfectly ordered, and any mixing of its elements on one kind of site, as in a solid solution, would usually lower the conductivity, and greatly if their masses differ widely.", "The conductivity is a mean over directions, for the perfect lattice as it is at 0 K, whether or not that survives to this temperature.", "The force constants were fitted to the forces in 52 randomly displaced supercells, with Born charges found by perturbation theory with r²SCAN.", "The strongest bonds set the cubic forces' share, which says little of a loosely held atom.", "The carriers' medians are weighted by the heat that each mode carries, and that of the free path needn't be the product of the other two. These medians follow whichever modes still carry the heat, so more scattering can raise them.", "Branches are counted from the lowest at each wavevector.", "The phonons' mesh has 729 wavevectors, and a listed mode's share of the heat is that of all its equivalent wavevectors together. The modes nearest Γ also stand for the longer waves that the mesh misses, so their shares, and those of the lowest frequencies, depend on the mesh.", "Tunnelling between branches is in the conductivity, and is left out of the shares of the heat and of the medians.", "The grains' walls are taken to scatter every phonon.", "Wavevectors q are in the reciprocal axes of the conventional cell.", "The remaining notes are on the crystal's structure and ground state.", "The gap in r²SCAN is typically 20 to 30% too narrow, by our tests."], "values": {"conductivity_W_per_m_K": 7.4, "isotopically_pure_conductivity_W_per_m_K": 7.5, "conductivity_in_100_nm_grains_W_per_m_K": 4.8, "frequency_below_which_heat_is_carried_in_100_nm_grains_cm-1": {"50%": 93, "90%": 278}, "percent_of_heat_by_the_lowest_three_branches_in_100_nm_grains": 56, "lattice_thermal_diffusivity_mm2_per_s": 3.1, "isochoric_heat_capacity_MJ_per_m3_K": 2.38, "heat_carriers": {"median_free_path_nm": 44, "median_speed_km_per_s": 2.9, "median_lifetime_ps": 12, "percent_of_heat_capacity_that_carries_half_the_heat": 1.1}, "frequency_below_which_heat_is_carried_cm-1": {"50%": 73, "90%": 183}, "percent_of_heat_by_frequency_cm-1": {"0 to 50": 27, "50 to 100": 39, "100 to 150": 14, "150 to 200": 12, "200 to 250": 0, "250 to 300": 2, "300 to 350": 2, "over 350": 4}, "percent_of_heat_by_branch": {"1": 19, "2": 22, "3": 28, "4": 2, "5": 1, "6": 8, "7 to 30": 21}, "modes_that_carry_the_most_heat": [{"branch": 3, "at": "q = (1/9, 1/9, 1/9)", "equivalent_wavevectors": 8, "frequency_cm-1": 47, "speed_km_per_s": 5.7, "lifetime_ps": 32, "percent_of_heat": 8.9}, {"branch": 3, "at": "q = (2/9, 0, 0)", "equivalent_wavevectors": 6, "frequency_cm-1": 54, "speed_km_per_s": 5.6, "lifetime_ps": 36, "percent_of_heat": 6.5}, {"branch": 1, "at": "q = (1/9, 1/9, 1/9)", "equivalent_wavevectors": 8, "frequency_cm-1": 28, "speed_km_per_s": 3.4, "lifetime_ps": 45, "percent_of_heat": 4.3}, {"branch": 2, "at": "q = (1/9, 1/9, 1/9)", "equivalent_wavevectors": 8, "frequency_cm-1": 28, "speed_km_per_s": 3.4, "lifetime_ps": 45, "percent_of_heat": 4.3}, {"branch": 2, "at": "q = (2/9, 2/9, 0)", "equivalent_wavevectors": 12, "frequency_cm-1": 44, "speed_km_per_s": 3.1, "lifetime_ps": 44, "percent_of_heat": 4.1}, {"branch": 3, "at": "q = (1/3, 1/9, 1/9)", "equivalent_wavevectors": 24, "frequency_cm-1": 84, "speed_km_per_s": 4.5, "lifetime_ps": 11, "percent_of_heat": 4.0}, {"branch": 2, "at": "q = (1/3, 1/9, 1/9)", "equivalent_wavevectors": 24, "frequency_cm-1": 50, "speed_km_per_s": 3.0, "lifetime_ps": 22, "percent_of_heat": 3.6}, {"branch": 1, "at": "q = (1/3, 1/9, 1/9)", "equivalent_wavevectors": 24, "frequency_cm-1": 50, "speed_km_per_s": 3.0, "lifetime_ps": 19, "percent_of_heat": 3.1}], "heat_capacity_weighted_anharmonic_linewidth_percent_of_frequency": 1.2, "cubic_forces_at_classical_thermal_displacements_percent_of_harmonic": 12, "four_phonon_percent_of_heat_carrying_phonons_scattering": 12, "tunnelling_percent_of_conductivity": 2}, "structure": {"cell": {"a": 8.203}, "sites": [["Ba", "8c", 0.25, 0.25, 0.25], ["Ca", "4a", 0, 0, 0], ["Se", "4b", 0.5, 0.5, 0.5], ["O", "24e", 0.2785, 0, 0]], "relaxed_in": "r²SCAN", "starting_structure": "a calculated one from the Materials Project"}, "ground_state": {"method": "r²SCAN", "program": "dft", "energy_above_hull_meV_per_atom": 0, "magnetic_order": "none"}, "notes_on_the_results": {"notes": ["The conductivity would be 19% higher without four-phonon scattering, and 2% lower in the relaxation-time approximation.", "Our own correction for the longest sound waves, which phono3py's mesh samples poorly, gives 14% of the conductivity.", "By the fitted force constants, the lowest optical mode at Γ is 119 cm⁻¹, with 100% of its kinetic energy on Ba; and the lowest mode of the waves that double the cell, at X, is 91 cm⁻¹, moving the atoms mostly along the wavevector, with 100% of its kinetic energy on Ba. A mode can be low because its atoms are heavy, so these shares needn't show which atom is held most loosely.", "A separate calculation of its harmonic spectrum, by frozen waves, found no imaginary mode at its own wavevectors."]}, "run_times": {"this_property": ["Drawing of randomly displaced supercells: 1 s on 4 vCPUs (AMD EPYC).", "r²SCAN single point, 34 runs: from 13 s (30 atoms, 9 k-points) to 26 s (40 atoms, 12 k-points) on 4 vCPUs (AMD EPYC), summing to 11 min.", "r²SCAN single point, 22 runs (50 atoms): from 5 s (9 k-points) to 10 s (2×2×2 k-mesh) on 16 vCPUs (AMD EPYC), summing to 2.9 min.", "r²SCAN DFPT permittivity and Born charges with their ground state (10 atoms, 4×4×4 k-mesh, further k-points of its own for the field's response): 17 s on 4 vCPUs (AMD EPYC).", "phono3py and FourPhonon, phonon Boltzmann transport with three-phonon scattering and randomly sampled four-phonon processes, after a fit of force constants to given forces (10 atoms, 729 three-phonon q-points): 76 s on 16 vCPUs (AMD EPYC).", "Together these used 1.9 vCPU-hours."]}}